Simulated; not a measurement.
{"formula": "Zn2TeSe", "space_group": "Cm", "property": "doping limits", "method": {"name": "r²SCAN+rVV10 supercells of the charged native defects, at one k-point, corrected for their size, and set against HSE06's band edges", "program": "VASP 6.6.1, with our DFT code for the band edges and the permittivity, and pydefect 0.10.1 for the correction", "known_error": "Where two crystals' limits differed by 0.75 eV or more, the one with the lower value had reached the higher measured carrier density in 26 of 26 p-type pairs, mostly against three oxides, and 36 of 47 n-type ones, and in wide gaps the limits can be too hopeful by 0.7 eV or more."}, "notes": ["A limit is the Fermi level at which the first of these native defects costs nothing, and says nothing of whether a dopant dissolves or is shallow.", "The remaining notes are on the crystal's structure and ground state.", "The gap in r²SCAN+rVV10 is typically 20 to 30% too narrow, by our tests.", "With spin–orbit coupling a gap in r²SCAN+rVV10 is usually too narrow, so it needn't be nearer the real one than the gap without."], "caution": "Some of these results are doubtful; see the notes after them.", "structure": {"cell": {"a": 13.736, "b": 4.154, "c": 7.17, "beta": 100.22}, "sites": [["Zn", "2a", 0, 0, 0], ["Zn", "2a", 0.2363, 0, 0.7482], ["Zn", "2a", 0.4827, 0, 0.4668], ["Zn", "2a", 0.7463, 0, 0.2215], ["Te", "2a", 0.4301, 0, 0.8009], ["Te", "2a", 0.6761, 0, 0.54], ["Se", "2a", 0.1819, 0, 0.0543], ["Se", "2a", 0.9276, 0, 0.2906]], "relaxed_in": "r²SCAN+rVV10", "starting_structure": "a calculated one from the Alexandria database"}, "values": {"host_band_gap_eV": 2.1, "p_type_limit_above_valence_band_eV": -0.57, "n_type_limit_below_conduction_band_eV": 0.15, "growth_for_these_limits": "the best for each doping"}, "ground_state": {"method": "r²SCAN+rVV10", "program": "our DFT code", "energy_above_hull_meV_per_atom": 18, "magnetic_order": "none"}, "notes_on_the_results": {"notes": ["The limits are from vacancies of Zn, Te and Se; interstitial Zn, Te and Se; the antisites Se on Zn, Te on Zn, Zn on Se and Zn on Te. Of the sites of Zn, only three were calculated. Net charges are in brackets, with any spin. With its electrons paired, each is taken at its usual charges, or, if it has none, at growing charges of both signs, up to one that is too great for it, and beyond 4 only as far as its ions' full charges lead. Unpaired electrons are tried where one of those states has a level for them. A listed state needn't be the defect's stable one anywhere in the gap, and at a high charge may include carriers that the host traps beside it. The supercell has 48 atoms, and its images lie 11.0 Å apart. There, at one mean-value k-point, away from Γ, VASP relaxed 82 defect structures with PBEsol, and then, with r²SCAN+rVV10, each defect's best at each charge that it held. A relaxation stops, often at its first step in the second functional, once it is predicted to gain under 4 meV more in the first or 8 meV in the second, and that gain is counted. One that runs out of steps may have up to 50 meV left. The size correction (after Kumagai and Oba) uses a static permittivity of 9.9 to 10.1 by axis.", "Aligned by the mean electrostatic potential, HSE06's valence-band top lies 0.27 eV below r²SCAN+rVV10's, and its conduction-band bottom 0.24 eV above r²SCAN+rVV10's, whose gap is 1.59 eV with the supercell's settings. These values leave out spin–orbit coupling, which narrows the ground state's gap by 0.17 eV. The chemical potentials are bounded by the crystal's competing phases, calculated in our DFT code with r²SCAN+rVV10 at 0 K. Any lower form of its own formula is ignored. These energies put the crystal 18 meV per atom above its competing phases of other formulas, which is within the functional's error, so it is taken as level with them, which narrows the chemical potentials' range or fixes them.", "p-type limit: −0.57 eV, counted from the valence-band top into the gap, and so inside the band. Only with the Fermi level there would interstitial Zn (2+) cost nothing. This is with chemical potentials, counted from the elements at 0 K, of −1.07 eV for Zn, 0.00 eV for Te and −0.59 eV for Se, in equilibrium with elemental Te, solid ZnSe from the Materials Project and solid ZnTe from the Materials Project.", "In that growth, with the Fermi level at the valence-band top, the formation energies, in the order in which the donors would pin it, are 1.14 eV for interstitial Zn (2+), 1.35 eV for Te on Zn (2+), 1.61 eV for the Se vacancy (2+), 1.78 eV for the Te vacancy (2+), 4.05 eV for Zn on Se (4+), 2.15 eV for Se on Zn (2+), 4.01 eV for Zn on Se (3+, spin 1/2), 1.49 eV for Te on Zn (+, spin 1/2), 3.11 eV for Zn on Se (2+), 3.41 eV for Zn on Te (2+), 2.09 eV for Se on Zn (+, spin 1/2), 2.63 eV for interstitial Zn (+, spin 1/2), 3.63 eV for Zn on Se (+, spin 1/2) and 4.15 eV for Zn on Te (+, spin 1/2). Where a defect costs more at a greater charge, by these energies it never takes that charge with the Fermi level in the gap. Interstitial Zn (2+) has 2 Se at 2.51 Å, 2 Te at 2.62 Å and 2 Zn at 2.92 to 3.03 Å.", "n-type limit: 0.15 eV, counted from the conduction-band bottom into the gap. With the Fermi level there, the Zn vacancy (2−) costs nothing. By HSE06's edges that is too near the edge to tell whether n-type doping is hindered. This is with chemical potentials, counted from the elements at 0 K, of 0.00 eV for Zn, −1.07 eV for Te and −1.66 eV for Se, in equilibrium with elemental Zn, solid ZnSe from the Materials Project and solid ZnTe from the Materials Project.", "In that growth, with the Fermi level at the conduction-band bottom, the formation energies, in the order in which the acceptors would pin it, are −0.30 eV for the Zn vacancy (2−), 0.91 eV for the Se vacancy (2−), 1.56 eV for the Se vacancy (3−, spin 1/2), 1.43 eV for Zn on Se (2−), 2.20 eV for the Te vacancy (3−, spin 1/2), 1.54 eV for the Te vacancy (2−), 2.42 eV for Zn on Se (3−, spin 1/2), 3.32 eV for Zn on Te (4−), 3.41 eV for Zn on Se (4−), 2.74 eV for Zn on Te (3−, spin 1/2), 1.99 eV for Zn on Te (2−), 1.63 eV for the Se vacancy (−, spin 1/2), 1.70 eV for Zn on Se (−, spin 1/2), 3.78 eV for interstitial Se (2−), 4.25 eV for interstitial Te (2−), 2.31 eV for the Te vacancy (−, spin 1/2), 2.57 eV for Zn on Te (−, spin 1/2), 4.17 eV for interstitial Se (−, spin 1/2) and 4.27 eV for interstitial Te (−, spin 1/2). Where a defect costs more at a greater charge, by these energies it never takes that charge with the Fermi level in the gap. Around the Zn vacancy (2−), its 2 nearest Se (at first 2.46 Å away) move about 0.1 Å inwards, and its 2 nearest Te (at first 2.60 Å away) move about 0.25 Å inwards.", "Se on Zn (4+), Se on Zn (3+), Te on Zn (4+), Te on Zn (3+), Zn on Te (4+) and Zn on Te (3+) are left out, since each doesn't hold that charge here, and takes electrons from the valence band or from distant atoms. Whether a defect holds a charge was tested only in PBEsol or r²SCAN, so a state that is left out might be held with the Fermi level between r²SCAN's band edge and HSE06's. The p-type limit lies beyond r²SCAN's own band edge, so such a state could pin the Fermi level sooner. A hole or an electron in a wide orbital that is made of a band's own states is taken to move with that band's edge from r²SCAN to HSE06. The formation energies above include that change, which is 0.27 eV for Zn on Se (3+, spin 1/2).", "Another form of this crystal is 4 meV per atom lower, so this one may be unstable to a distortion that this supercell can't hold."]}, "run_times": {"this_property": ["Our DFT code, r²SCAN single point, 2 runs (8 atoms): 9 s (60 k-points) and 20 s (192 k-points) on 4 vCPUs (AMD EPYC).", "Our DFT code, r²SCAN single point with band energies, 4 runs (8 atoms): from 11 s (60 k-points, bands at 15 k-points) to 27 s (60 k-points, bands at 108 k-points) on 4 vCPUs (AMD EPYC), summing to 63 s.", "Our DFT code, HSE06 single point with band energies (8 atoms, 64 k-points, bands at 1 k-point): 72 s on 16 vCPUs (AMD EPYC).", "Our DFT code, r²SCAN DFPT Γ-point phonons, permittivity and Born charges with their ground state (8 atoms, 80 k-points, 480-point k-mesh for the density and further k-points of its own for the field's response): 2.2 min on 16 vCPUs (AMD EPYC).", "pydefect, finite-size charge corrections, 115 runs: 2 to 4 s each on 4 vCPUs, summing to 4.3 min.", "Its runs, timed or not, include those on the perfect crystal, and any on an element, but not those behind its hull of competing phases."]}}